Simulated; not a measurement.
{"formula": "NdP5", "space_group": "P2_1/m", "property": "electronic permittivity and Born charges", "method": {"name": "HSE06 perturbation theory, with the ions held, on the structure from r²SCAN", "program": "our DFT code", "known_error": "In our tests of HSE06 on 19 crystals without moments, the electronic permittivity was typically 2% from the measured one, and at worst 35% too low, but no tested crystal had 4f in the core."}, "notes": ["The structure's stability wasn't tested in HSE06.", "The remaining notes are on the crystal's structure and ground state.", "Nd is calculated as trivalent, with its 4f electrons held in the core, so their moment and levels are left out. Its PAW file is pslibrary's, regenerated with an added f projector that was set by agreement with VASP."], "caution": "Some of these results are doubtful; see the notes after them.", "values": {"electronic_permittivity": null, "refractive_index": null, "principal_refractive_indices": null, "birefringence": null, "reflectance_below_the_gap": null, "electronic_polarisability_Å3_per_formula_unit": null, "electronic_permittivity_tensor": null, "born_charges_e": null}, "structure": {"cell": {"a": 5.06, "b": 9.58, "c": 5.471, "beta": 102.19}, "sites": [["Nd", "2e", 0.0084, 0.25, 0.3491], ["P", "2e", 0.2924, 0.25, 0.9011], ["P", "4f", 0.2946, 0.5303, 0.4014], ["P", "4f", 0.3858, 0.5901, 0.0481]], "relaxed_in": "r²SCAN", "starting_structure": "a calculated one from the Materials Project"}, "ground_state": {"method": "r²SCAN", "program": "our DFT code", "energy_above_hull_meV_per_atom": 0, "magnetic_order_without_4f_moments": "none"}, "notes_on_the_results": {"notes": ["The numbers that follow are only as calculated, and are too unsure to count as results. The response to a field didn't converge with the k-points of our usual mesh, and no finer one was run.", "Electronic permittivity ε∞, with the ions held: 9.86 along b, and from 9.29 to 10.33 in the plane of a and c, with a mean of 9.83. Well below the gap and above the vibrations, the mean gives a refractive index of 3.135, and the birefringence is 0.167.", "Born charges in e, as means over directions: Nd +2.93 (principal values +2.38, +2.83 and +3.58), P1 −1.12 (principal values −1.52, −0.93 and −0.91), P2 −1.18 (principal values −1.58, −1.48 and −0.47), P3 +0.27 (principal values −0.85, +0.63 and +1.03).", "Where the gap without exact exchange is narrow or closed, as it is here, HSE06's electronic permittivity can be far off.", "The remaining notes are on the crystal's structure and ground state.", "In r²SCAN, a gap as narrow as this crystal's is often half the real one, or less."]}, "run_times": {"this_property": ["Our DFT code, HSE06 single point (12 atoms, 40 k-points): 88 s on 16 vCPUs (AMD EPYC).", "Our DFT code, HSE06 DFPT permittivity and Born charges with their ground state (12 atoms, 40 k-points): 11 min on 32 vCPUs (AMD EPYC).", "Our DFT code, r²SCAN DFPT permittivity and Born charges with their ground state, 2 runs (12 atoms): 45 s (40 k-points) and 1.9 min (84 k-points, 128-point k-mesh for the field's response in a reduced basis, 1,536-point k-mesh for the sum of the electric susceptibility) on 16 vCPUs (AMD EPYC).", "Together these used 6.7 vCPU-hours."]}}